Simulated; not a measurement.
{"formula": "MnFe6Co", "space_group": "R-3m", "property": "magnetic ground state among collinear orders", "method": {"name": "r²SCAN", "program": "dft", "known_error": "On metals of V to Ni other than oxides and halides in our tests, it told rightly whether a magnet has a net moment or is an antiferromagnet in 82 of 96, made strong magnets' net moments 14% too large on average, and gave moments to 13 of 22 that have no magnetic order. Its competing phases and elements may have used one too. Put on one zero, their energies agreed within 0.13 meV per atom in nine of ten, but about one magnetic run in fifty ended in another state."}, "notes": ["The moments are spins alone, and a site's is that within a sphere whose radius is about 0.4 of its atom's shortest bond.", "A label such as Fe1 counts that element's sites, in the structure's order.", "Moments that are too large can reverse the polarisation's sign, as they do in iron.", "r²SCAN puts the magnetic metals Cr, Fe and Co too low in energy beside many of their compounds, so one that has been made can seem unstable, most of all where that element is among its competing phases.", "In our tests r²SCAN made most magnetic metals' net moments too large, a few by over half. A weak moment can be several times too large, and even a large one may not be real."], "caution": "Some of these results are doubtful; see the notes after them.", "structure": {"cell": {"a": 4.071, "c": 20.032}, "sites": [["Mn", "3a", 0, 0, 0], ["Fe", "6c", 0, 0, 0.1279], ["Fe", "6c", 0, 0, 0.2528], ["Fe", "6c", 0, 0, 0.3791], ["Co", "3b", 0, 0, 0.5]], "relaxed_in": "r²SCAN", "starting_structure": "a calculated one from the Alexandria database"}, "values": {"magnetic_order": "ferromagnetic", "kind_of_order_is_decided_in_this_method": true, "net_moment_μB_per_formula_unit": 21.43, "magnetisation_T": 2.61, "site_moments_μB": {"Mn": 3.44, "Fe1": 2.99, "Fe2": 2.72, "Fe3": 2.83, "Co": 1.94}, "spin_polarisation_at_fermi_level_percent": -44, "list_of_orders": [{"order": "parallel spins", "energy_meV_per_magnetic_atom": 0}, {"order": "Fe and Co opposed to Mn (spins opposed in none of the Co–Fe3 pairs at 2.42 Å, none of the Fe2–Fe3 pairs at 2.45 Å and all of the Fe3–Mn pairs at 2.52 Å)", "energy_meV_per_magnetic_atom": 46}, {"order": "spins opposed in none of the Co–Fe3 pairs at 2.42 Å, none of the Fe2–Fe3 pairs at 2.45 Å and half of the Fe3–Mn pairs at 2.52 Å", "energy_meV_per_magnetic_atom": 60}, {"order": "spins opposed in all of the Co–Fe3 pairs at 2.42 Å, all of the Fe2–Fe3 pairs at 2.45 Å and none of the Fe3–Mn pairs at 2.52 Å", "energy_meV_per_magnetic_atom": 258}, {"order": "Fe opposed to Mn (spins opposed in all of the Co–Fe3 pairs at 2.42 Å, none of the Fe2–Fe3 pairs at 2.45 Å and all of the Fe3–Mn pairs at 2.52 Å) (0.9 μB on Co)", "energy_meV_per_magnetic_atom": 272}]}, "ground_state": {"method": "r²SCAN", "program": "dft", "energy_above_hull_meV_per_atom": 68}, "notes_on_the_results": {"notes": ["By their coarse meshes of k-points, the list's energies can be several meV off.", "The polarisation is averaged over about 0.1 eV, and is negative since it favours the minority spin.", "This is the lowest state found from 35 collinear starts. The list's distances and energies, per Mn or Fe or Co atom, are from rougher runs with fewer k-points, on the structure relaxed from parallel spins. With the two compared states relaxed and with the full k-points, the best other state lies 45 meV per Mn or Fe or Co atom higher. The list leaves out further states, from +157 up."]}}